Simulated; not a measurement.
{"formula": "Yb2Fe12P7", "space_group": "P-6", "property": "altermagnetism and spin splitting", "method": {"name": "r²SCAN", "program": "dft", "known_error": "Its classing of a given order agreed with a second analysis for all 137 antiferromagnets in our tests, so it is as sure as the calculated order and structure."}, "notes": ["The values leave out spin–orbit coupling.", "The remaining notes are on the crystal's structure and ground state.", "r²SCAN binds trivalent Yb too weakly, by about 0.6 eV for each Yb atom beyond its usual error, and divalent YbCl₂ by 0.4, in our tests against measurement. r²SCAN puts the magnetic metals Cr, Fe and Co too low in energy beside many of their compounds, so one that has been made can seem unstable, most of all where that element is among its competing phases.", "r²SCAN puts ytterbium's filled 4f states too high, which often closes a gap.", "r²SCAN can give a metal moments that are too large, or that the real one lacks, and can choose the wrong order."], "caution": "The crystal's structure or ground state is in some doubt; see the notes after the results.", "values": {"is_altermagnet": false, "largest_spin_moment_within_a_sphere_μB": 2.88}, "structure": {"cell": {"a": 9.373, "c": 3.561}, "sites": [["Yb", "1a", 0, 0, 0], ["Yb", "1d", "1/3", "2/3", 0.5], ["Fe", "3j", 0.0936, 0.3798, 0], ["Fe", "3j", 0.3904, 0.2144, 0], ["Fe", "3k", 0.0514, 0.7611, 0.5], ["Fe", "3k", 0.5292, 0.1104, 0.5], ["P", "1e", "2/3", "1/3", 0], ["P", "3j", 0.0811, 0.6203, 0], ["P", "3k", 0.2446, 0.0422, 0.5]], "relaxed_in": "r²SCAN", "starting_structure": "a calculated one from the Materials Project"}, "ground_state": {"method": "r²SCAN", "program": "dft", "energy_above_hull_meV_per_atom": 24, "magnetic_order": "antiferromagnetic", "kind_of_order_is_decided_in_this_method": false}, "notes_on_the_results": {"notes": ["In the calculated order, spins are parallel out to 2.66 Å, and opposed in 2/3 of the Fe3–Fe4 pairs at 2.78 Å and in 2/3 of the Fe2–Fe4 pairs at 2.80 Å. An element's sites are numbered as they come in the structure. The real crystal's pattern can be another.", "It isn't an altermagnet, since a translation takes one spin's atoms to the other's, which makes the two spins' bands the same at every k-point. None of the orders that were searched is one.", "The remaining notes are on the crystal's structure and ground state.", "The magnetic order is undecided, since the lowest states are too close to rank with confidence.", "A non-collinear magnetic order, of which none was calculated, is likely to be lower.", "In its magnetic order, a distortion strains the crystal by up to 0.5% and shifts atoms by up to 0.03 Å, which is averaged out in the structure that is given."]}}